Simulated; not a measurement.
{"reaction": "Sn(NMe2)2 → SnH(NMe2) + MeN=CH2", "what": "β-Hydride elimination from NMe2 in bis(dimethylamido)tin, in the gas", "ligands": {"NMe2": "dimethylamido"}, "about": "Each species is calculated as one uncharged molecule in vacuum, in its lowest form found, whatever its form in a real solid, liquid or vapour. Molecules are chosen to fill series, and some have never been made.", "series": ["β-Hydride elimination from NMe2 in M(NMe2)2, in the gas", "β-Hydride elimination from X in SnX2, in the gas"], "method": {"program": "The DFT code, in Gaussian basis sets, with all electrons and scalar relativity (X2C).", "structures": "Shapes, conformers and spins were searched with the learned potential OrbMol-v2. The lowest few of each spin were then relaxed in PBE0-D3(BJ), which also gave the harmonic vibrations. That used x2c-TZVPPall on C and H, and the energies' basis on other atoms.", "energies": "Single points on those structures, each with a search for lower electronic states, in x2c-TZVPPall (quadruple zeta from K on) with added diffuse functions, and with no counterpoise correction. Open shells are unrestricted, and so is a singlet where that lowers it. Each species has the spin that is lowest in ωB97M-V, which is the main method. ωB97M(2) is a double hybrid.", "CCSD(T)": "On restricted Hartree–Fock orbitals, in x2c-TZVPPall, plus MP2's change on going to x2c-QZVPPall with added diffuse functions. Hf to Hg instead have cc-pwCVTZ-PP and cc-pwCVQZ-PP, with core potentials. The valence is correlated, with any shells just under it, and the rest is frozen. It isn't extrapolated to a complete basis.", "thermal_terms": "An ideal gas at 1 bar, of rigid rotors with PBE0-D3(BJ)'s unscaled harmonic vibrations. The entropy of modes under about 100 cm⁻¹ is damped by Grimme's formula. Only one conformer counts, so entropies and free energies of floppy molecules are rough. All the methods share these terms, and the spin–orbit shift.", "charges_and_bond_orders": "Intrinsic charges and spin populations come from the DFT code's own form of intrinsic atomic orbitals, and bond orders are Wiberg–Mayer indices in similar orbitals.", "spin_orbit_coupling": "Its shift is that of self-consistent two-component PBE0, in a triple-zeta basis with spin–orbit core potentials on heavy atoms. A light degenerate radical has its first-order lowering instead, and a free F, Cl or Br atom has its hydride's shift plus that lowering (an atom's from the DFT code's built-in PBE atom)."}, "check_against_measurements": "This kind of step is unchecked, as the check had no such case. On 16 measured enthalpies of reductive elimination (of H2, CH4, SiH4 or a halogen, mostly from groups 13 and 14), ωB97M-V is off by a mean of 11 kJ/mol (3.7%), and passes the marks that were set beforehand.", "check_of_the_search": "Of 139 random reactions that were searched again, with 2.5 times the effort and other random starts, 0 of 263 species and 2 of 32 saddles came out over 4 kJ/mol lower. The largest fall in a barrier was 41 kJ/mol (13%). The reaction enthalpies moved by a mean of 0.1 kJ/mol (0.04%). That leaves out 1 whose repeat hadn't ended.", "products_less_reactants": {"enthalpy_at_298_K_kJ_per_mol": {"ωB97M-V": 124.5, "PBE0-D3(BJ)": 134.6, "r²SCAN-D4": 132.6, "ωB97M(2)": 128.8, "CCSD(T)": 123.8}, "agreement": "The 5 values agree on its sign. They span 11 kJ/mol, or 9% of ωB97M-V's.", "its_parts_kJ_per_mol": {"ωB97M-V electronic energy": 143.3, "spin–orbit shift": -0.4, "PBE0-D3(BJ) zero-point energy": -18.8, "heating to 298 K": 0.5}, "PBE0-D3(BJ)_entropy_at_298_K_J_per_mol_K": 170, "ωB97M-V_Gibbs_energy_at_1_bar_kJ_per_mol": {"298 K": 74, "500 K": 38, "700 K": 2}, "D3(BJ)_dispersion's_part_of_PBE0's_value_kJ_per_mol": 13.0}, "barrier": {"path": "One step, in the reactant's spin, in which a hydrogen moves from the ligand's β carbon to the centre, through a four-membered ring. No other mechanism was searched, and one may be faster.", "search": "It's the lowest found in 24 tries with the learned potential OrbMol-v2, refined in PBE0-D3(BJ). Only the potential's own saddle, which lies close by, was followed downhill to both sides.", "check_against_measurements": "This reaction counts as unchecked, as the check had too few cases like it. A check on 9 measured activation energies (of β-hydride elimination from alkyls of B, Al and Ga, and of the decay of SiH4, Si2H6 and GeH4) missed its marks, as only 5 gave a saddle in PBE0. With ωB97M-V added for such saddles, 9 of the same cases give one, and ωB97M-V is off by a mean of 10 kJ/mol (6.3%), and most on Si2H6, whose saddle lies under its products. Its changes between like molecules are 83% off, and too few are clear for a verdict.", "from_the_separate_reactants_to_the_saddle_without_tunnelling": {"enthalpy_at_298_K_kJ_per_mol": {"ωB97M-V": 141.3, "PBE0-D3(BJ)": 138.2, "r²SCAN-D4": 130.8, "ωB97M(2)": 145.2, "CCSD(T)": 141.9}, "agreement": "The 5 values agree on its sign. They span 14 kJ/mol, or 10% of ωB97M-V's.", "its_parts_kJ_per_mol": {"ωB97M-V electronic energy": 158.7, "spin–orbit shift": 0.1, "PBE0-D3(BJ) zero-point energy": -17.3, "heating to 298 K": -0.2}, "PBE0-D3(BJ)_entropy_at_298_K_J_per_mol_K": 7, "ωB97M-V_Gibbs_energy_at_1_bar_kJ_per_mol": {"298 K": 139, "500 K": 138, "700 K": 138}, "D3(BJ)_dispersion's_part_of_PBE0's_value_kJ_per_mol": 1.4}, "saddle_in_PBE0-D3(BJ)": {"imaginary_wavenumber_cm⁻¹": 707, "breaking": [{"bond": "C–H", "length_Å": 1.675, "order": 0.28}, {"bond": "Sn–N", "length_Å": 2.336, "order": 0.46}], "forming": [{"bond": "Sn–H", "length_Å": 1.895, "order": 0.57}], "moving_hydrogen's_intrinsic_charge_e": -0.12, "centre's_intrinsic_charge_e": 0.65, "atoms_Å": "Sn 0.000 0.000 0.000; C 0.947 -2.878 0.692; N 1.006 -1.768 -0.217; C 2.170 -1.802 -1.061; H 0.945 -3.835 0.150; H 0.034 -2.841 1.291; H 1.805 -2.911 1.385; H 3.112 -1.756 -0.491; H 2.174 -0.958 -1.758; H 2.200 -2.721 -1.664; C 0.885 2.374 1.873; N 1.272 0.983 1.696; C 0.643 0.134 2.495; H -0.204 2.527 1.883; H 1.279 2.754 2.821; H 1.304 2.978 1.069; H 0.025 0.481 3.327; H -0.715 -0.440 1.698; H 1.051 -0.868 2.592"}}, "rates": {"method": "Transition-state theory for this one path, with no tunnelling or recrossing. It's capped where the step or its reverse would outrun the collisions of hard spheres 5 Å across. It's the forward rate alone, in the high-pressure limit, so a small molecule at a reactor's pressure can be far slower, and a surface far faster. The rates aren't checked against measurements, and an error of 10 kJ/mol changes one 8-fold at 300 °C. The methods share their entropies, whose error can be tenfold too, and isn't in the spread.", "200 °C": {"log10_of_the_rate_per_s": {"ωB97M-V": -2.3, "PBE0-D3(BJ)": -2.0, "r²SCAN-D4": -1.1, "ωB97M(2)": -2.7, "CCSD(T)": -2.4}, "spread_across_methods_in_powers_of_ten": 1.6, "in_ωB97M-V": {"set_by": "the saddle", "ΔH_kJ_per_mol": 141, "log10_of_the_prefactor_of_exp(−ΔH/RT)_per_s": 13.3}}, "300 °C": {"log10_of_the_rate_per_s": {"ωB97M-V": 0.5, "PBE0-D3(BJ)": 0.8, "r²SCAN-D4": 1.4, "ωB97M(2)": 0.1, "CCSD(T)": 0.4}, "spread_across_methods_in_powers_of_ten": 1.3, "in_ωB97M-V": {"set_by": "the saddle", "ΔH_kJ_per_mol": 141, "log10_of_the_prefactor_of_exp(−ΔH/RT)_per_s": 13.3}}, "400 °C": {"log10_of_the_rate_per_s": {"ωB97M-V": 2.4, "PBE0-D3(BJ)": 2.7, "r²SCAN-D4": 3.3, "ωB97M(2)": 2.1, "CCSD(T)": 2.4}, "spread_across_methods_in_powers_of_ten": 1.1, "in_ωB97M-V": {"set_by": "the saddle", "ΔH_kJ_per_mol": 141, "log10_of_the_prefactor_of_exp(−ΔH/RT)_per_s": 13.4}}}, "species": [{"species": "Sn(NMe2)2", "name": "bis(dimethylamido)tin", "formula": "C4H12N2Sn", "spin": "singlet", "spins_tried": ["singlet", "triplet"], "starts_relaxed": {"by the learned potential": 38, "by DFT, until clearly higher": 2}, "in_PBE0-D3(BJ)": {"bonds_to_the_centre": [{"ligand": "NMe2", "count": 2, "distances_Å": {"Sn–N": 2.044}, "bond_order": 0.98, "relaxed_force_constant_N_per_m": 270, "ligand's_intrinsic_charge_e": -0.33}], "angles_degrees": {"N–Sn–N": [99]}, "centre's_charge_e": {"intrinsic": 0.67, "Bader": 1.09}, "dipole_moment_D": 0.32, "highest_filled_level_eV": -5.69, "orbital_gap_eV": 4.2, "zero_point_energy_kJ_per_mol": 427.7, "entropy_at_298_K_J_per_mol_K": 421, "strongest_harmonic_infrared_bands_[cm⁻¹,km/mol]": [[984, 211], [1237, 68], [2965, 467], [2970, 68], [2997, 197]], "atoms_Å": "Sn 0.000 0.000 0.000; C 0.663 -2.885 -0.578; N 1.199 -1.654 -0.057; C 2.598 -1.756 0.256; H 1.229 -3.236 -1.453; H -0.379 -2.757 -0.886; H 0.685 -3.694 0.167; H 2.795 -2.432 1.102; H 3.016 -0.780 0.502; H 3.160 -2.150 -0.603; C 0.815 2.510 1.457; N 1.024 1.087 1.395; C 1.882 0.613 2.447; H 0.431 2.823 2.439; H 1.744 3.072 1.280; H 0.094 2.833 0.700; H 1.521 0.959 3.426; H 1.906 -0.476 2.471; H 2.916 0.974 2.343"}}, {"species": "SnH(NMe2)", "name": "(dimethylamido)hydridotin", "formula": "C2H7NSn", "spin": "singlet", "spins_tried": ["singlet", "triplet"], "starts_relaxed": {"by the learned potential": 30, "by DFT, until clearly higher": 2}, "in_PBE0-D3(BJ)": {"bonds_to_the_centre": [{"ligand": "H", "count": 1, "distances_Å": {"Sn–H": 1.783}, "bond_order": 0.95, "relaxed_force_constant_N_per_m": 167, "ligand's_intrinsic_charge_e": -0.19}, {"ligand": "NMe2", "count": 1, "distances_Å": {"Sn–N": 2.024}, "bond_order": 1.14, "relaxed_force_constant_N_per_m": 299, "ligand's_intrinsic_charge_e": -0.25}], "angles_degrees": {"H–Sn–N": [92]}, "centre's_charge_e": {"intrinsic": 0.44, "Bader": 0.92}, "dipole_moment_D": 0.98, "highest_filled_level_eV": -6.4, "orbital_gap_eV": 4.42, "zero_point_energy_kJ_per_mol": 229.8, "entropy_at_298_K_J_per_mol_K": 331, "strongest_harmonic_infrared_bands_[cm⁻¹,km/mol]": [[1005, 93], [1226, 47], [1688, 460], [2982, 215], [3017, 75]], "atoms_Å": "Sn 0.000 0.000 0.000; H -0.778 -0.029 1.603; C 0.761 2.741 -1.047; N 0.160 2.018 0.046; C -0.274 2.897 1.103; H 0.058 3.461 -1.488; H 1.082 2.058 -1.836; H 1.640 3.310 -0.715; H 0.569 3.473 1.509; H -1.013 3.623 0.738; H -0.723 2.326 1.914"}}, {"species": "MeN=CH2", "name": "N-methylmethanimine", "formula": "C2H5N", "smiles": "C=NC", "spin": "singlet"}], "run_times": ["search over shapes, conformers and spins, with the learned potential OrbMol-v2, 3 runs (8 to 19 atoms): 23 to 116 s each on 4 vCPUs (AMD EPYC).", "PBE0-D3(BJ) relaxations and vibrations, in the DFT code (19 atoms): 229 s on 8 vCPUs (AMD EPYC).", "single points in four functionals, with PBE0's charges and bond orders, in the DFT code, 2 runs (19 atoms): 103 to 158 s each on 8 vCPUs (AMD EPYC).", "PBE0-D3(BJ) relaxations and vibrations, in the DFT code, 2 runs (8 to 11 atoms): 34 to 186 s each on 4 vCPUs (AMD EPYC).", "single points in four functionals, with PBE0's charges and bond orders, in the DFT code, 2 runs (8 to 11 atoms): 23 to 126 s each on 4 vCPUs (AMD EPYC).", "PBE0 single points without and with spin–orbit coupling, in the DFT code, 2 runs (19 atoms): 15 to 17 s each on 8 vCPUs (AMD EPYC).", "CCSD(T) in a triple-zeta basis, and MP2 in a quadruple-zeta one, in the DFT code, 3 runs (11 to 19 atoms): 33 to 365 s each on 16 vCPUs (AMD EPYC).", "PBE0 single points without and with spin–orbit coupling, in the DFT code, 2 runs (8 to 11 atoms): 4 to 14 s each on 4 vCPUs (AMD EPYC).", "CCSD(T) in a triple-zeta basis, and MP2 in a quadruple-zeta one, in the DFT code (8 atoms): 6 s on 8 vCPUs (AMD EPYC).", "search for the saddle point, with the learned potential OrbMol-v2 (19 atoms): 344 s on 4 vCPUs (AMD EPYC).", "PBE0-D3(BJ) saddle search and vibrations, in the DFT code (19 atoms): 200 s on 8 vCPUs (AMD EPYC)."]}